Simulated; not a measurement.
{"formula": "Cu2NiF6", "space_group": "C2/m", "property": "relaxed structure and formation energy", "method": {"name": "r²SCAN+U (U = 3 eV on Cu and 2.4 eV on Ni)", "program": "dft", "known_error": "On oxides, oxysalts and halides of mono- and divalent Cu in our tests, each left out of the fit of its elements' energies, it missed measured formation enthalpies by 0.02 eV per atom on average. Its competing phases and elements may have used any of our builds. Put on one zero, their energies agreed within 0.13 meV per atom in nine of ten, but about one magnetic run in fifty ended in another state."}, "notes": ["A learned potential took the relaxation's first steps, and DFT finished it. No distortion of lower symmetry was looked for, except any that an order of spins or orbitals brings, so the crystal may be unstable against one.", "The hull is built from a list of measured and predicted phases of these elements, in the same method. Most of those were relaxed by a learned potential and then loosely by DFT, which in a few left the potential's cell as it was.", "The energies of the metals with a U, and of O₂, F₂ and Cl₂, each have a shift that is fitted to measured formation enthalpies.", "In our tests on fluorides of Cr and Co, the method favoured the metal's higher valence by about 0.2 eV per metal atom, which bears on the energy above the hull.", "A label such as F1 counts that element's sites, in the structure's order.", "The formation energy is relative to Cu's fitted energy, Ni's fitted energy and F₂'s fitted energy.", "Our list of phases has no other structure of this formula, so none was compared.", "In our tests on five chlorides and bromides, the gap in r²SCAN with a U was up to 1.5 eV too narrow. We have tested no fluoride, whose gap may be several eV too narrow.", "r²SCAN+U can choose the wrong magnetic order, or give one to a crystal that really has none.", "Where Cu is beyond divalent, the gap and the moments can be false: r²SCAN with a U gave both to LaCuO₃, whose films are paramagnetic metals (Wang et al., arXiv:2504.07369, 2025).", "With a U, an order of the d orbitals can distort a crystal far more than it really does."], "caution": "Some of these results are doubtful; see the notes after them.", "values": {"formation_energy_eV_per_atom": -1.982, "energy_above_hull_meV_per_atom": 40, "band_gap_eV": 2.21, "gap_is_direct": false, "least_direct_gap_eV": 2.44, "density_g_per_cm3": 4.96, "volume_Å3_per_atom": 11.16, "magnetic_order": "ferrimagnetic", "kind_of_order_is_decided_in_this_method": true, "net_moment_μB_per_formula_unit": 0.0, "dimensions_of_bonding": 3, "is_polar": false, "nearest_neighbours_Å": {"Cu–F": 1.9, "Ni–F": 1.99}, "neighbours": {"Cu": "6 F (2 at 1.90, 2 at 1.96 and 2 at 2.25 Å) [CuF₆ octahedron, uneven bonds, angles 84 to 94°]", "Ni": "6 F (4 at 1.99 and 2 at 2.09 Å) [NiF₆ octahedron, angles 87 to 93°]", "F1": "2 Cu at 1.96 Å and 1 Ni at 2.09 Å", "F2": "2 Cu at 1.90 and 2.25 Å and 1 Ni at 1.99 Å"}, "shortest_distances_of_other_pairs_Å": {"Cu–Cu": 2.9, "Cu–Ni": 3.55}, "lowest_mixture_of_other_formulas": [{"formula": "CuF2", "space_group": "P2_1/c", "share_of_atoms": 0.667, "formation_energy_eV_per_atom": -1.878, "structure_is_from": "the Materials Project"}, {"formula": "NiF2", "space_group": "P4_2/mnm", "share_of_atoms": 0.333, "formation_energy_eV_per_atom": -2.309, "structure_is_from": "the Materials Project"}], "energy_above_that_mixture_meV_per_atom": 40}, "structure": {"cell": {"a": 5.362, "b": 8.436, "c": 4.45, "beta": 94.1}, "sites": [["Cu", "4g", 0, 0.3279, 0], ["Ni", "2c", 0, 0, 0.5], ["F", "4i", 0.3387, 0, 0.7632], ["F", "8j", 0.1495, 0.1664, 0.2504]], "relaxed_in": "r²SCAN+U (U = 3 eV on Cu and 2.4 eV on Ni)", "before_relaxation": {"source": "a calculated one from the Alexandria database", "space_group": "P-31m", "cell": {"a": 5.191, "c": 4.403}, "sites": [["Cu", "2c", "1/3", "2/3", 0], ["Ni", "1b", 0, 0, 0.5], ["F", "6k", 0.3323, 0, 0.2446]]}}, "notes_on_the_results": {"notes": ["The crystal's relaxation began in space group P-31m with 9 atoms in the primitive cell, and didn't keep that symmetry.", "Through its 6 F, Cu shares edges with 3 Cu, and corners with 6 Ni. Through its 6 F, Ni shares corners with 12 Cu.", "In rougher runs, whose k-points may differ, another magnetic order lies only 2.6 meV per Cu or Ni atom above the one that is given, and has a gap in r²SCAN+U that is about 0.3 eV wider.", "Occupations of the d shells' natural orbitals, out of 1 for each spin, with U = 3 eV on Cu and 2.4 eV on Ni: Cu, majority 1.00 × 3, 0.99 × 2 and minority 1.00 × 3, 0.99, 0.21; Ni, majority 1.00 × 3, 0.99 × 2 and minority 1.00 × 3, 0.11, 0.08.", "The electrons with a U may settle in several states, and this is the lowest that a search found in this cell. The orbitals with a U have less symmetry than the starting structure, and the atoms were free to follow.", "The band gap is indirect, from the zone-boundary point k = (0, 0, 0.5) to the zone-boundary point k = (0, 1, 0.5). Both edges of the gap belong to the spin of the negative moments. The least direct gap within one spin lies at a point near k = (0.38, 0, −0.24). Here k is in the reciprocal axes of the conventional cell."]}, "run_times": {"relaxation_and_ground_state": ["The learned potential PET-OMat, first guess at the structure, which DFT may not use (9 atoms): 11 s on 4 vCPUs (AMD EPYC).", "r²SCAN+U single point (9 atoms, 96 k-points, spin-polarised): 20 s on 4 vCPUs (AMD EPYC).", "r²SCAN+U search for the lowest filling of the orbitals, 3 runs (9 atoms, spin-polarised, light settings): from 7 s (24 k-points) to 3.6 min (36 k-points) on 4 vCPUs (AMD EPYC), summing to 4.4 min.", "r²SCAN+U single point, 19 runs: from 8 s (9 atoms, 90 k-points, light settings) to 32 s (18 atoms, 45 k-points, spin-polarised, light settings) on 4 vCPUs (AMD EPYC), summing to 6.1 min.", "r²SCAN+U single point, 8 runs (spin-polarised): from 9 s (18 atoms, 45 k-points, light settings) to 12 s (9 atoms, 360 k-points) on 16 vCPUs, summing to 81 s.", "r²SCAN+U relaxation (9 atoms, 96 k-points, spin-polarised, 8 steps): 39 s on 4 vCPUs (AMD EPYC).", "r²SCAN+U relaxation, 3 runs (spin-polarised): from 12 s (9 atoms, 90 k-points, 8 steps) to 18 s (18 atoms, 50 k-points, 5 steps) on 16 vCPUs (AMD EPYC), summing to 43 s.", "r²SCAN+U single point with band energies, 3 runs (9 atoms, 360 k-points, spin-polarised): from 12 s (bands at 50 k-points) to 19 s (bands at 178 k-points) on 16 vCPUs (AMD EPYC), summing to 43 s.", "Together these used 91 vCPU-minutes."]}}